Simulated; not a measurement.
{"material": "amorphous As₃₀Ge₁₂S₃₂Te₂₆", "nominal_atomic_percent": {"As": 30.0, "Ge": 12.0, "S": 32.0, "Te": 26.0}, "how_its_cells_were_made": "A learned potential (a NEP) cooled 6 melts of about 100 atoms (starting temperature 1200 K) at 0.7 K/ps, under 0.3 GPa, and another, PET-MAD, annealed them. VASP, in r²SCAN+rVV10 without spin, then relaxed each glass's atoms and volume at 0 K. The melts were cooled under a load, which was chosen to bring six trial glasses near their measured densities. So fast a quench leaves more disorder than a real glass has, and the composition may really crystallise or unmix.", "cell": "Number 4 of 6. One cell's values scatter about the glass's.", "atoms_in_the_cell": {"As": 30, "Ge": 12, "S": 32, "Te": 26}, "structure": {"method": "A learned potential's quench, last relaxed in r²SCAN+rVV10 by our DFT code.", "cubic_cell_side_angstrom": 14.345, "positions_angstrom": {"As": [[6.69, 7.5, 3.63], [4.32, 5.25, 5.25], [1.02, 6.31, 8.27], [1.22, 7.87, 0.18], [9.06, 7.06, 2.99], [12.06, 8.08, 0.22], [12.49, 6.9, 5.86], [10.35, 9.94, 6.47], [8.32, 4.36, 12.68], [3.79, 1.0, 9.72], [11.98, 3.87, 3.81], [13.47, 12.72, 4.67], [12.9, 6.75, 8.33], [9.27, 10.61, 8.59], [11.94, 10.37, 11.64], [6.39, 3.53, 11.38], [9.05, 6.18, 11.17], [13.79, 6.54, 13.49], [7.29, 3.58, 9.03], [6.35, 10.39, 10.67], [5.29, 1.53, 14.11], [11.12, 13.81, 10.23], [3.99, 13.47, 12.75], [10.33, 0.32, 0.46], [12.83, 1.0, 12.6], [1.15, 7.08, 2.52], [6.67, 9.0, 5.64], [6.09, 8.29, 12.03], [0.19, 12.51, 13.52], [13.01, 4.93, 0.9]], "Ge": [[8.31, 9.23, 0.72], [6.14, 3.48, 1.02], [2.23, 14.23, 3.64], [3.2, 8.47, 4.75], [2.39, 12.87, 0.22], [8.85, 2.16, 3.35], [10.15, 11.55, 12.83], [2.98, 5.44, 11.16], [5.61, 1.03, 3.16], [3.07, 12.13, 10.89], [4.89, 10.47, 0.15], [11.48, 3.69, 11.14]], "S": [[4.38, 13.92, 4.3], [2.18, 0.41, 1.45], [12.84, 4.67, 5.71], [1.24, 12.24, 4.08], [11.28, 5.91, 11.4], [0.61, 0.21, 12.47], [1.09, 6.54, 10.54], [4.2, 8.77, 13.22], [9.89, 2.77, 12.4], [4.72, 3.02, 2.76], [13.39, 3.18, 12.25], [8.38, 7.0, 0.68], [10.0, 3.27, 4.87], [6.48, 10.08, 1.69], [3.39, 7.35, 2.82], [12.73, 12.27, 10.76], [9.31, 13.0, 11.34], [4.32, 10.71, 9.68], [12.06, 6.67, 2.02], [10.14, 0.38, 2.72], [4.08, 7.2, 6.39], [8.35, 3.48, 1.61], [8.69, 5.29, 9.1], [6.38, 0.18, 1.24], [5.71, 12.12, 13.22], [8.57, 9.93, 12.97], [2.4, 13.63, 9.28], [3.16, 11.12, 1.4], [10.62, 9.36, 10.11], [7.27, 1.26, 4.63], [12.53, 0.94, 0.51], [10.6, 12.35, 0.52]], "Te": [[13.09, 1.09, 4.14], [8.23, 11.12, 5.44], [4.33, 1.57, 7.23], [10.11, 9.48, 2.54], [9.82, 7.34, 6.28], [5.41, 5.87, 0.2], [1.96, 2.92, 10.45], [10.95, 13.08, 7.56], [8.92, 1.49, 8.81], [2.86, 4.99, 13.77], [6.96, 5.37, 5.15], [1.17, 10.7, 11.88], [0.68, 8.78, 5.16], [1.21, 1.66, 5.2], [13.89, 9.8, 1.03], [0.23, 3.54, 8.36], [6.94, 1.07, 12.11], [13.24, 9.33, 8.66], [11.42, 2.73, 8.69], [7.33, 8.77, 8.87], [1.53, 9.32, 7.78], [3.99, 4.28, 7.65], [0.82, 4.47, 2.33], [13.7, 12.9, 7.32], [5.15, 6.62, 10.15], [4.65, 10.57, 5.02]]}}, "density": {"method": "The volume that VASP's r²SCAN+rVV10 gave after the learned potential's quench.", "known_error": "It was about 4% under the measured density in 32 chalcogenide glasses and films.", "g_per_cm3": 4.2}, "thermal_conductivity": {"method": "Calculated by the harmonic theory of Allen and Feldman, in r²SCAN+rVV10 without spin, by our plane-wave PAW DFT code. That relaxed the cell's atoms again at its volume, to 0.003 eV/Å, and found its force constants by perturbation theory, at 300 eV and Γ. They were interpolated to 4×4×4 wavevectors. The long-ranged forces of the Born charges are left out in this cell, where the filled and empty levels at that k-point, which may be a defect's, lie within 0.5 eV, and the levels there are smeared by 0.05 eV. A mode's diffusivity sums its couplings to the others by the heat flux, and we gave that sum's delta function a Gaussian's standard deviation of 0.45 meV, which is four spacings of the lower half of the modes. The modes have Bose–Einstein statistics, and the structure is frozen at every temperature. Anharmonicity, the long free paths of sound waves, any electrons' heat and a film's interfaces are left out.", "known_error": "It usually reads low, and it failed its check on changes. For about 35 chalcogenide glasses and films at room temperature, it gave a median of about 0.75 of the measured value, and 0.6 to 1.15 for eight in ten. Most bulk selenides read about 0.7, as did Ge₂Sb₂Te₅, the best-measured film, while one laboratory's films and two Te-rich glasses mostly read high. It followed the changes among bulk Ge–Ga–Se glasses, but among like tellurides it did worse than assuming none. Other temperatures are unchecked, and many such glasses soften or crystallise below 600 K.", "at_300_k_w_per_m_k": 0.141, "along_x_y_and_z_at_300_k_w_per_m_k": [0.165, 0.128, 0.131], "by_temperature_w_per_m_k": {"100 K": 0.128, "150 K": 0.135, "200 K": 0.139, "250 K": 0.14, "300 K": 0.141, "400 K": 0.142, "500 K": 0.143, "600 K": 0.143}}, "run_times": ["r²SCAN+rVV10 relaxation, perturbation theory and Allen–Feldman sums in our DFT code (100 atoms): 840 s on 16 vCPUs (AMD EPYC)."]}